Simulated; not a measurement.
{"formula": "Ca5In2Sb", "space_group": "I4/mcm", "property": "Mössbauer parameters", "of": {"nucleus": "121Sb"}, "method": {"name": "r²SCAN", "program": "dft", "known_error": "These runs use the DFT code's usual PAW data, as the ground state did."}, "notes": ["The parameters are for atoms at rest. Velocities are for the γ ray of 37.13 keV. The coupling is eQVzz, for the ground level's tabulated quadrupole moment Q of −543 mb (Stone, IAEA, INDC(NDS)-0833, 2021).", "The hyperfine field rests on the calculated magnetic order, leaves out its orbital and dipolar parts, and isn't given as a value. At Sb in Pd₂MnSb it was 15% too large (Phys. Rev. C 13, OSTI 7362589).", "Spin–orbit coupling is left out, which can move the gradients at and beside In and Sb. In our tests it moved some heavy elements' by next to nothing, and Bi's in Bi₂Se₃ by over half.", "The gradients are those of the magnetic state, whose order, uneven filling of the orbitals or slight distortion can give a site a gradient or an asymmetry that the structure's symmetry forbids."], "caution": "The crystal's structure or ground state is in some doubt; see the notes after the results.", "values": {"sites": {"Sb": {"isomer_shift_mm_per_s": 0.99, "quadrupole_coupling_mm_per_s": 1.33, "Vzz_1e21_V_per_m2": -3.04, "asymmetry": 0, "Vzz_axis": "along c (towards a neighbouring Ca)", "contact_hyperfine_field_T": null}}}, "structure": {"cell": {"a": 8.382, "c": 14.459}, "sites": [["Ca", "4c", 0, 0, 0], ["Ca", "16l", 0.1705, 0.6705, 0.1443], ["In", "8h", 0.3769, 0.8769, 0], ["Sb", "4a", 0, 0, 0.25]], "relaxed_in": "r²SCAN", "starting_structure": "a calculated one from the Alexandria database"}, "ground_state": {"method": "r²SCAN", "program": "dft", "energy_above_hull_meV_per_atom": 59, "magnetic_order": "ferromagnetic"}, "notes_on_the_results": {"notes": ["At Sb the calculation gives a contact hyperfine field of −1.3 T, counted as positive along the crystal's net spin moment.", "The isomer shift is against InSb, from the density at the nucleus by a straight line that is fitted to the measured shifts of 16 sites. How well it ranks similar crystals hasn't been tested.", "The remaining notes are on the crystal's structure and ground state.", "DFT often gives a metal weak moments that the real one lacks, so this one's may not be real."]}, "run_times": {"this_property": ["r²SCAN single point with electric field gradients (16 atoms, 432 k-points, spin-polarised): 41 s on 16 vCPUs (Intel Xeon).", "r²SCAN single point with electric field gradients on a coarser k-mesh as a check (16 atoms, 200 k-points, spin-polarised): 2.0 min on 4 vCPUs (Intel Xeon).", "Together these used 19 vCPU-minutes."]}}